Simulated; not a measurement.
{"material": "A free film of tetragonal (P4₂/nmc) HfO2 with (101) faces, 5 layers of cations thick, at its crystal's own lattice, with 2 × (O replaced by 2 F) on each face of the cell", "series": ["A free film of tetragonal (P4₂/nmc) HfO2 with (101) faces, 5 layers of cations thick, at its crystal's own lattice, with both faces ended alike. What changes is the ending.", "A free film of HfO2 with faces that come from the fluorite cube's {111}, 5 layers of cations thick, at its crystal's own lattice, with 2 × (O replaced by 2 F) on each face of the cell. What changes is the phase and its face.", "A free film of tetragonal (P4₂/nmc) HfO2 with (101) faces, 5 layers of cations thick, at its crystal's own lattice, with n × (O replaced by 2 F) on each face of the cell. What changes is the number n.", "A free film of a compound in the phase tetragonal (P4₂/nmc) with (101) faces, 5 layers of cations thick, at its crystal's own lattice, with 2 × (O replaced by 2 F) on each face of the cell. What changes is the compound."], "method": "Plane-wave PAW DFT in VASP 6.6.1, with static nuclei and a 600 eV cutoff, on a neutral periodic film of Hf20O36F8 with 14 Å of vacuum and a dipole correction. It was cut from the crystal's r²SCAN+rVV10 structure (indexed on a cell of 3.565, 3.565 and 5.157 Å at 90.0°, 90.0° and 90.0°), with a face of 7.131 × 7.212 Å at 60.4°. Energies are on a 1×2 k-mesh that is shifted off Γ. Levels are on a 2×2 one with Γ, which can miss a band's edge, and so are HSE06's energies, as differences from r²SCAN+rVV10's. One-shot HSE06 is HSE06's energy and levels on r²SCAN+rVV10's orbitals, without self-consistency. There is no vibrational energy, substrate or electrode. The learned potential PET-MAD, with an electrostatic term of ours, relaxed 1276 arrangements of a face on 3 cuts of the crystal, with the inside held, and then 90 whole films. With its steps, r²SCAN+rVV10 relaxed 4 structures, and this is the lowest that keeps the phase. The others ended +0.01, -0.39 and +0.43 eV from it. One that only DFT keeps may have little or no barrier against leaving its phase. No larger cell was searched, and no other phase unless the film fell into it. Every atom was free, with no symmetry. The other functionals' values are single points on that structure and on its crystal's. By our own marks, a film keeps its phase if at most a twentieth of its middle layers' bonds break, as few are new, and as vectors they lie within 0.3 Å of the crystal's on average, and keep 40% of the differences between their lengths. A bond that moves by over 1.2 Å counts as broken.", "known_errors": ["We have no measured energy for this sort of ending.", "The crystals' ionisation energies in HSE06, one-shot or self-consistent, against 9 from photoemission on oxides and GaN: 7% off on average (our mark is 10%), and 3 are too large in size; the changes between them are 71% off (mark 50%), and 24 of 27 go the right way. This missed our marks.", "A search with twice the effort, from another seed, found a lower form, by over 0.02 J/m², in 3 of 34 films with an ending or moved ions that keep their phase. The largest gain was 0.09 J/m², or 8% of their mean surface energy.", "The records give the forms so found, but a film with no such start may have missed as much.", "In PBEsol, Quantum ESPRESSO's energies for each area differ from VASP's by 1.1% on average, in 82 of our bare films.", "On average over the 348 of our bare HfO2 films that had both, one-shot HSE06 differs from self-consistent HSE06 by 0.3% in the energy for each area, +0.05 eV (+0.6%) in the ionisation energy and +0.13 eV (+2.5%) in the gap.", "Another code, our DFT code, with its own PAW files, puts the polar, antipolar and tetragonal crystals' r²SCAN+rVV10 energies over the monoclinic's within 2.1 meV per cation of VASP's, and within 3.5%."], "doubts": ["Some of these results are doubtful; see the notes after them."], "thickness_at_the_crystal's_density_nm": 1.47, "r²SCAN+rVV10_phase": "Of the 64 bonds that its middle has as cut, it has broken 0, and it has made 0 new. As vectors they lie 0.10 Å from the crystal's, and have 117% of the differences between their lengths. The coordination there is 6.4. So it keeps its phase. It is only metastable, as another film that was found lies 0.39 eV a cell (20 meV per cation) lower in r²SCAN+rVV10, at the same lattice. Of the 64 bonds that that one's middle has as cut, it has broken 8, and it has made 0 new. As vectors they lie 0.42 Å from the crystal's, and have 163% of the differences between their lengths. The coordination there is 6.0. So it has left its phase, as it was cut. Of the compound's crystals that we calculated, each turned and strained to fit, the nearest to its middle is monoclinic (P2₁/c), with the atoms a root-mean-square 0.24 Å off, and the next is non-polar orthorhombic (Pbcn), at 0.27 Å. That is no close fit.", "energies": {"about": "The film's energy over that of its crystal and the gases, for the area of its two faces, so it's their mean. The cell takes up 8 HF and gives off 4 H2O, as free molecules at 0 K.", "surface_energy_J_per_m2": {"r²SCAN+rVV10": -0.085, "r²SCAN": -0.315, "PBEsol": -0.205, "LDA": -0.104, "one-shot HSE06": -0.307}, "the_compound's_usual_phase": "monoclinic (P2₁/c)", "the_film's_energy_over_that_phase's_crystal_and_the_gases_meV_per_cation": {"r²SCAN+rVV10": 104.1, "r²SCAN": 59.6, "PBEsol": 77.6, "LDA": 85.6, "one-shot HSE06": 69.8}, "its_own_crystal's_part_of_that_meV_per_cation": {"r²SCAN+rVV10": 127.8, "r²SCAN": 147.5, "PBEsol": 134.8, "LDA": 114.6, "one-shot HSE06": 155.5}, "coverage": "4.47 × (O replaced by 2 F) per nm²", "energy_of_the_change_from_the_bare_film_eV": {"for": "each (O replaced by 2 F)", "r²SCAN+rVV10": -2.29, "r²SCAN": -2.275, "PBEsol": -2.018, "LDA": -2.206, "one-shot HSE06": -2.106, "methods_agree_on_the_sign": "yes"}}, "r²SCAN+rVV10_stress": {"about": "The film's stress beyond its crystal's, as the mean of its two faces. It's positive where a face would shrink, and x is along the cell's first axis.", "surface_stress_N_per_m": {"xx": 1.05, "yy": 3.56, "xy": 0.12}}, "levels_eV": {"the_top's_vacuum_over_the_bottom's": {"r²SCAN+rVV10": -0.02, "r²SCAN": -0.02, "PBEsol": -0.02, "LDA": -0.02}, "about_the_edges": "Against the vacuum beside each face. The film's own edges are its last filled and first empty levels, wherever in the film they lie. The crystal's edges are those of the bulk, placed by the mean potential at the middle layers' cations, so they leave out surface states and confinement.", "the_film's_own_edges": {"r²SCAN+rVV10": {"top": {"ionisation_energy": 9.23, "electron_affinity": 3.85}, "bottom": {"ionisation_energy": 9.24, "electron_affinity": 3.87}, "gap": 5.37}, "one-shot HSE06": {"top": {"ionisation_energy": 9.97, "electron_affinity": 3.36}, "bottom": {"ionisation_energy": 9.99, "electron_affinity": 3.38}, "gap": 6.61}}, "the_crystal's_edges": {"r²SCAN+rVV10": {"top": {"ionisation_energy": 9.2, "electron_affinity": 4.03}, "bottom": {"ionisation_energy": 9.22, "electron_affinity": 4.04}, "gap": 5.18}, "one-shot HSE06": {"top": {"ionisation_energy": 9.91, "electron_affinity": 3.56}, "bottom": {"ionisation_energy": 9.93, "electron_affinity": 3.58}, "gap": 6.35}}, "change_in_the_crystal's_ionisation_energy_from_the_bare_film_as_the_faces'_mean": {"r²SCAN+rVV10": 1.53, "one-shot HSE06": 1.54, "methods_agree_on_the_sign": "yes"}}, "r²SCAN+rVV10_structure": {"about": "Coordinations are Hoppe's effective ones, with their weighted bond lengths. An anion's charge is Bader's, with its hydrogens'. A face's anions are those down to 1.2 Å under its outer layer of cations.", "space_group_within_0.05_A": "P1", "its_cut_leaves_two_like_faces": true, "the_crystal": {"coordination": 6.8, "bond_A": 2.143, "bader_charge_e": 2.68, "anions": ["8 O on 4 cations at 2.21 Å, -1.34 e"]}, "layers_of_cations_from_the_top": {"coordination": [5.5, 6.2, 6.4, 6.2, 5.5], "bond_A": [2.068, 2.121, 2.129, 2.123, 2.069], "bader_charge_e": [2.68, 2.67, 2.67, 2.67, 2.68]}, "spacings_between_them_A": [3.025, 2.978, 2.976, 3.022], "their_changes_from_the_crystal's_percent": [3.1, 1.6, 1.5, 3.1], "each_face's_anions_and_any_foreign_ones_inside": {"top": ["2 F on 1 cation at 1.89 Å, -0.66 e", "1 F on 2 cations at 2.15 Å, -0.76 e", "1 F on 3 cations at 2.33 Å, -0.77 e", "4 O on 3 cations at 2.11 Å, -1.31 e", "2 O on 4 cations at 2.24 Å, -1.35 e"], "bottom": ["2 F on 1 cation at 1.89 Å, -0.66 e", "1 F on 2 cations at 2.16 Å, -0.76 e", "1 F on 3 cations at 2.32 Å, -0.77 e", "3 O on 3 cations at 2.13 Å, -1.30 e", "3 O on 4 cations at 2.24 Å, -1.34 e"]}, "cell_A": [[7.131, 0.0, 0.0], [3.565, 6.269, 0.0], [0.0, 0.0, 30.3]], "fractional_positions": {"F": "0.2934 0.4260 0.7688; 0.8037 0.4439 0.7597; 0.9383 0.6956 0.7285; 0.4105 0.6737 0.7284; 0.0087 0.9753 0.2717; 0.5503 0.9604 0.2705; 0.1629 0.2066 0.2387; 0.6469 0.2243 0.2312", "O": "0.4416 0.0835 0.7159; 0.9498 0.0826 0.7103; 0.5720 0.3160 0.6803; 0.0838 0.3296 0.6780; 0.6398 0.7333 0.6696; 0.1632 0.7191 0.6658; 0.7647 0.9697 0.6283; 0.2740 0.9757 0.6273; 0.7927 0.3927 0.6188; 0.2988 0.3958 0.6106; 0.9285 0.6242 0.5804; 0.4368 0.6297 0.5778; 0.9753 0.0494 0.5693; 0.4906 0.0429 0.5672; 0.1082 0.2835 0.5299; 0.6135 0.2847 0.5282; 0.1395 0.7087 0.5197; 0.6455 0.7094 0.5168; 0.2764 0.9387 0.4823; 0.7787 0.9422 0.4795; 0.3147 0.3667 0.4706; 0.8270 0.3631 0.4699; 0.4524 0.6036 0.4319; 0.9536 0.6015 0.4301; 0.4805 0.0237 0.4208; 0.9914 0.0226 0.4196; 0.6192 0.2528 0.3878; 0.1170 0.2583 0.3809; 0.6590 0.6800 0.3719; 0.1734 0.6753 0.3715; 0.8003 0.9260 0.3331; 0.2995 0.9183 0.3301; 0.8192 0.3321 0.3204; 0.3385 0.3251 0.3199; 0.9599 0.5670 0.2883; 0.4573 0.5681 0.2840", "Hf": "0.2680 0.4422 0.7067; 0.7743 0.4276 0.6979; 0.7460 0.9668 0.6937; 0.2623 0.9531 0.6926; 0.6168 0.7582 0.6009; 0.1236 0.7459 0.5995; 0.1046 0.2714 0.5966; 0.6132 0.2611 0.5947; 0.9616 0.0711 0.5018; 0.4644 0.0673 0.5004; 0.4541 0.5841 0.4990; 0.9594 0.5759 0.4973; 0.3027 0.3832 0.4037; 0.8044 0.3834 0.4036; 0.7959 0.9031 0.3998; 0.3021 0.8916 0.3985; 0.1471 0.6924 0.3063; 0.6427 0.6882 0.3062; 0.1310 0.2217 0.3008; 0.6395 0.2083 0.2933"}}, "notes_on_the_results": {"doubts": ["The bare film that its change counts from is only metastable, 0.09 J/m² over one that has left the phase, in r²SCAN+rVV10.", "No barrier towards the lower film was calculated, so this one may only rest on a shoulder on the way there."]}, "run_times": ["a crystal's r²SCAN+rVV10 relaxation in VASP, with steps from PET-MAD, 6 runs (12 atoms): 264 to 519 s each on 8 vCPUs (AMD EPYC).", "a search of the faces with the learned potential PET-MAD, 7 runs (60 to 64 atoms): 175 to 712 s each on 16 vCPUs (AMD EPYC, Intel Xeon).", "a film's r²SCAN+rVV10 relaxation in VASP, with steps from PET-MAD, 7 runs (60 to 64 atoms): 738 to 1,629 s each on 16 vCPUs (AMD EPYC, Intel Xeon).", "relaxations with the learned potential PET-MAD, 3 runs (60 to 64 atoms): 49 to 65 s each on 8 vCPUs (AMD EPYC).", "a film's single points in VASP, in r²SCAN+rVV10, r²SCAN, PBEsol and the LDA, with Bader's charges by critic2, 2 runs (60 to 64 atoms): 1,176 to 1,754 s each on 16 vCPUs (AMD EPYC).", "a film's one-shot HSE06 single point in VASP, after one in r²SCAN+rVV10, 2 runs (60 to 64 atoms): 1,180 to 1,409 s each on 16 vCPUs (AMD EPYC, Intel Xeon).", "a crystal's single points in VASP, in r²SCAN+rVV10, r²SCAN, PBEsol and the LDA, with Bader's charges by critic2, 2 runs (12 atoms): 244 to 288 s each on 8 vCPUs (AMD EPYC).", "a crystal's one-shot HSE06 single point in VASP, after one in r²SCAN+rVV10, 3 runs (12 atoms): 135 to 234 s each on 8 vCPUs (AMD EPYC).", "a crystal's r²SCAN+rVV10 relaxation in VASP, with steps from PET-MAD, 3 runs (12 to 24 atoms): 415 to 482 s each on 16 vCPUs (AMD EPYC).", "a crystal's single points in VASP, in r²SCAN+rVV10, r²SCAN, PBEsol and the LDA, with Bader's charges by critic2 (12 atoms): 176 s on 16 vCPUs (AMD EPYC).", "a molecule's r²SCAN+rVV10 relaxation in VASP, and its single points in the other functionals, 2 runs (2 to 3 atoms): 457 to 496 s each on 16 vCPUs (AMD EPYC)."]}